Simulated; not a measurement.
{"series": "The ions of M(tBu)(OMe)3, in the gas", "what_changes": "the central atom, M", "about": "These values are gathered from the members' own records, and the series may have further members that aren't given here. A pair of members is compared in the methods that have both. The methods disagree on it if two put it in opposite orders, each by more than any stated margin, and it's otherwise too close to tell if one is within that margin. Signs are counted likewise. A percentage is null where the mean size is within the margin. Agreement between methods doesn't show that they're right.", "quantities": [{"quantity": "the vertical ionisation energy, in eV", "methods_and_checks": ["Single points in PySCF, in a triple-zeta basis with diffuse functions (quadruple zeta for CCSD(T)), on ωB97X-D3(BJ) structures, with a shared spin–orbit shift and, unless the value is vertical, zero-point energy. A member may never have been made. The check that follows covers only the members that are marked as within it. On 24 measured vertical ionisation energies of transition metals' compounds (d⁰ and d¹⁰ halides and oxides, metallocenes and two carbonyls), ωB97M-V is off by a mean of 0.22 eV (2.3%), which passes the limit of 5% that was set beforehand, as do its trends."], "members": [{"member": "Ti(tBu)(OMe)3", "ωB97M-V": 7.92, "PBE0-D3(BJ)": 7.71, "r²SCAN-D4": 7.49, "B2GP-PLYP-D3(BJ)": 7.75}, {"member": "Zr(tBu)(OMe)3", "ωB97M-V": 7.62, "PBE0-D3(BJ)": 7.45, "r²SCAN-D4": 7.26, "B2GP-PLYP-D3(BJ)": 7.53}, {"member": "Hf(tBu)(OMe)3", "ωB97M-V": 7.83, "PBE0-D3(BJ)": 7.65, "r²SCAN-D4": 7.49, "B2GP-PLYP-D3(BJ)": 7.73}], "agreement": {"margin": 0.05, "all methods": {"on_each_member's_sign": {"agree": 3, "disagree": 0}, "on_each_pair's_order": {"agree": 2, "disagree": 0, "too_close_to_tell": 1}}, "PBE0-D3(BJ) against ωB97M-V": {"on_each_member's_sign": {"agree": 3, "disagree": 0}, "on_each_pair's_order": {"agree": 3, "disagree": 0}, "mean_difference": -0.187, "mean_absolute_difference_as_percent_of_the_mean_size": 2.4, "mean_absolute_difference_in_changes_between_members_as_percent_of_their_mean_size": 13.3}, "r²SCAN-D4 against ωB97M-V": {"on_each_member's_sign": {"agree": 3, "disagree": 0}, "on_each_pair's_order": {"agree": 2, "disagree": 0, "too_close_to_tell": 1}, "mean_difference": -0.377, "mean_absolute_difference_as_percent_of_the_mean_size": 4.8, "mean_absolute_difference_in_changes_between_members_as_percent_of_their_mean_size": 30.0}, "B2GP-PLYP-D3(BJ) against ωB97M-V": {"on_each_member's_sign": {"agree": 3, "disagree": 0}, "on_each_pair's_order": {"agree": 2, "disagree": 0, "too_close_to_tell": 1}, "mean_difference": -0.12, "mean_absolute_difference_as_percent_of_the_mean_size": 1.5, "mean_absolute_difference_in_changes_between_members_as_percent_of_their_mean_size": 26.7}}}, {"quantity": "the adiabatic ionisation energy, in eV", "methods_and_checks": ["Single points in PySCF, in a triple-zeta basis with diffuse functions (quadruple zeta for CCSD(T)), on ωB97X-D3(BJ) structures, with a shared spin–orbit shift and, unless the value is vertical, zero-point energy. A member may never have been made. Each ion has the lowest form that any start reached. Other isomers weren't searched for, and may lie lower. The check that follows covers only the members that are marked as within it. On 23 measured adiabatic ionisation energies of transition metals' compounds (small oxides, carbonyls, Cp compounds and three monofluorides), ωB97M-V is off by a mean of 0.22 eV (2.9%), which passes the limit of 5% that was set beforehand, as do its trends."], "members": [{"member": "Ti(tBu)(OMe)3", "ωB97M-V": 7.09, "PBE0-D3(BJ)": 6.9, "r²SCAN-D4": 6.74, "B2GP-PLYP-D3(BJ)": 6.95}, {"member": "Zr(tBu)(OMe)3", "ωB97M-V": 6.83, "PBE0-D3(BJ)": 6.68, "r²SCAN-D4": 6.53, "B2GP-PLYP-D3(BJ)": 6.76}, {"member": "Hf(tBu)(OMe)3", "ωB97M-V": 7.0, "PBE0-D3(BJ)": 6.83, "r²SCAN-D4": 6.7, "B2GP-PLYP-D3(BJ)": 6.92}], "agreement": {"margin": 0.05, "all methods": {"on_each_member's_sign": {"agree": 3, "disagree": 0}, "on_each_pair's_order": {"agree": 2, "disagree": 0, "too_close_to_tell": 1}}, "PBE0-D3(BJ) against ωB97M-V": {"on_each_member's_sign": {"agree": 3, "disagree": 0}, "on_each_pair's_order": {"agree": 3, "disagree": 0}, "mean_difference": -0.17, "mean_absolute_difference_as_percent_of_the_mean_size": 2.4, "mean_absolute_difference_in_changes_between_members_as_percent_of_their_mean_size": 15.4}, "r²SCAN-D4 against ωB97M-V": {"on_each_member's_sign": {"agree": 3, "disagree": 0}, "on_each_pair's_order": {"agree": 2, "disagree": 0, "too_close_to_tell": 1}, "mean_difference": -0.317, "mean_absolute_difference_as_percent_of_the_mean_size": 4.5, "mean_absolute_difference_in_changes_between_members_as_percent_of_their_mean_size": 19.2}, "B2GP-PLYP-D3(BJ) against ωB97M-V": {"on_each_member's_sign": {"agree": 3, "disagree": 0}, "on_each_pair's_order": {"agree": 2, "disagree": 0, "too_close_to_tell": 1}, "mean_difference": -0.0967, "mean_absolute_difference_as_percent_of_the_mean_size": 1.4, "mean_absolute_difference_in_changes_between_members_as_percent_of_their_mean_size": 26.9}}}, {"quantity": "the adiabatic electron affinity, in eV", "methods_and_checks": ["Single points in PySCF, in a triple-zeta basis with diffuse functions (quadruple zeta for CCSD(T)), on ωB97X-D3(BJ) structures, with a shared spin–orbit shift and, unless the value is vertical, zero-point energy. A member may never have been made. Each ion has the lowest form that any start reached. Other isomers weren't searched for, and may lie lower. The check that follows covers only the members that are marked as within it. On 36 measured adiabatic electron affinities of transition metals' compounds (mostly oxides and carbonyls, with only two halides), ωB97M-V is off by a mean of 0.20 eV (9.8%), which passes the limit of 12% that was set beforehand, as do its trends."], "members": [{"member": "Ti(tBu)(OMe)3", "ωB97M-V": 0.44, "PBE0-D3(BJ)": 0.28, "r²SCAN-D4": 0.01, "B2GP-PLYP-D3(BJ)": 0.09}, {"member": "Zr(tBu)(OMe)3", "note": "In ωB97M-V the anion lies above the neutral and a free electron, so it's at best metastable.", "ωB97M-V": -0.38, "PBE0-D3(BJ)": -0.32, "r²SCAN-D4": -0.2, "B2GP-PLYP-D3(BJ)": -0.45}, {"member": "Hf(tBu)(OMe)3", "note": "No form of Hf(tBu)(OMe)3⁻ was found that holds its electron and lies less than 1 eV above Hf(tBu)(OMe)3, in ωB97X-D3(BJ) and without zero-point energy."}], "agreement": {"margin": 0.05, "all methods": {"on_each_member's_sign": {"agree": 1, "disagree": 0, "too_close_to_tell": 1}, "on_each_pair's_order": {"agree": 1, "disagree": 0}}, "PBE0-D3(BJ) against ωB97M-V": {"on_each_member's_sign": {"agree": 2, "disagree": 0}, "on_each_pair's_order": {"agree": 1, "disagree": 0}, "mean_difference": -0.05, "mean_absolute_difference_as_percent_of_the_mean_size": 26.8, "mean_absolute_difference_in_changes_between_members_as_percent_of_their_mean_size": 26.8}, "r²SCAN-D4 against ωB97M-V": {"on_each_member's_sign": {"agree": 1, "disagree": 0, "too_close_to_tell": 1}, "on_each_pair's_order": {"agree": 1, "disagree": 0}, "mean_difference": -0.125, "mean_absolute_difference_as_percent_of_the_mean_size": 74.4, "mean_absolute_difference_in_changes_between_members_as_percent_of_their_mean_size": 74.4}, "B2GP-PLYP-D3(BJ) against ωB97M-V": {"on_each_member's_sign": {"agree": 2, "disagree": 0}, "on_each_pair's_order": {"agree": 1, "disagree": 0}, "mean_difference": -0.21, "mean_absolute_difference_as_percent_of_the_mean_size": 51.2, "mean_absolute_difference_in_changes_between_members_as_percent_of_their_mean_size": 34.1}}}, {"quantity": "the peak of the total cross section for ionisation by electrons, in Å²", "methods_and_checks": ["The binary-encounter-Bethe (BEB) model, on PySCF's Hartree–Fock orbitals with its threshold moved to DFT's ionisation energy, or on G₀W₀'s levels from ωB97X-D3(BJ). Both have core potentials beyond Ne. On 1 measured peak cross section of a transition metal's compound, BEB on Hartree–Fock's levels is off by 0.30 Å² (2.0%), but that is too few to judge."], "members": [{"member": "Ti(tBu)(OMe)3", "BEB on Hartree–Fock's levels": 26.7, "BEB on G₀W₀'s levels": 31.2}, {"member": "Zr(tBu)(OMe)3", "BEB on Hartree–Fock's levels": 27.9, "BEB on G₀W₀'s levels": 32.4}, {"member": "Hf(tBu)(OMe)3", "BEB on Hartree–Fock's levels": 27.7, "BEB on G₀W₀'s levels": 32.0}], "agreement": {"BEB on G₀W₀'s levels against BEB on Hartree–Fock's levels": {"on_each_member's_sign": {"agree": 3, "disagree": 0}, "on_each_pair's_order": {"agree": 3, "disagree": 0}, "mean_difference": 4.43, "mean_absolute_difference_as_percent_of_the_mean_size": 16.2, "mean_absolute_difference_in_changes_between_members_as_percent_of_their_mean_size": 16.7}}}, {"quantity": "the mean static electronic polarisability, in Å³", "methods_and_checks": ["ωB97M-V without its VV10 term, in PySCF, with all electrons in x2c-TZVPPall and diffuse functions. The polarisability is the electronic part alone, from the dipole in small static fields. The check that follows covers only the members that are marked as within it. On 16 measured polarisabilities (of hydrides, halides, three metallocenes and OsO4), ωB97M-V is off by a mean of 0.31 Å³ (3.6%), which passes the limit of 6% that was set beforehand, as do its trends."], "members": [{"member": "Ti(tBu)(OMe)3", "ωB97M-V": 21.6}, {"member": "Zr(tBu)(OMe)3", "ωB97M-V": 22.3}, {"member": "Hf(tBu)(OMe)3", "ωB97M-V": 21.8}]}]}